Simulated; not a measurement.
{"material": "amorphous Si₈₈Mg₁₂ oxynitride with 77% N", "family": "silicate glasses and oxynitrides", "design": {"base": "Si", "second": "Mg", "second_percent": 12, "third": null, "third_percent": 0, "fourth": null, "fourth_percent": 0, "nitrogen": 77}, "nominal_atomic_percent": {"Mg": 5.09, "N": 44.34, "O": 13.24, "Si": 37.33}, "method": "The learned potential PET-MAD-S 1.6 cooled 6 melts of about 99 atoms (starting temperature 3500 to 4300 K) at 77 to 95 K/ps, with its pressure corrected to DFT's, to 45% of their starting temperature, and then to 300 K in a few ps. r²SCAN+rVV10 then relaxed each glass's atoms and volume at 0 K. Springs kept the hot anions from pairing. So fast a quench leaves more disorder than a real glass has, and the composition may really crystallise or unmix. VASP then calculated the cells in r²SCAN+rVV10 at one k-point, without spin. A cell counts as relaxed if no force is over 0.15 eV/Å. A learned potential proposes how the ions follow a strain or a field, and directions in which it slides are pinned. That can leave one cell's modulus a fifth too high. The moduli are Voigt's averages, an upper bound. Neighbours are counted within 1.32 times the cation's usual distance to its three nearest anions, and their means are over the cations. The mean bond length averages each kind of bond's median. The formation energy is from the elements' crystals and molecules, whose runs had their own cutoff and k-meshes, with no correction. The electrons' responses are plain r²SCAN's. The spectrum is of independent electrons on a finer mesh, with the empty bands raised by HSE06's shift. Tauc's line is fitted where α is 30,000 to 200,000 per cm, and no gap is given where it ends well below the cells' lowest transitions. The index is at 633 nm, from ε∞ in a finite field, with that spectrum's dispersion.", "check_against_measurements": {"summary": "Against measurements on dense films and bulk glasses of oxides and oxynitrides, this method's mean error, and its root-mean-square error in a change, were: density 1% low and 5% (45 cases); Young's modulus 18% low and 21% (29 cases); index 1% high and 3% (34 cases); dielectric constant κ 3% low and 37% (76 cases); Tauc gap 13% low and 23% (31 cases, and 1 with no value). Over amorphous materials of all sorts, they were 1% high and 2% for 50 bond lengths, and 1% high and 13% for 53 coordination numbers. No formation energy or thermal conductivity was compared.", "properties": {"density": {"bar": "met", "least_change_taken_as_resolved": "12%"}, "Young's modulus": {"bar": "missed, with an error in a change of 21% (23% among films), against a bar of 11% and 64% for predicting no change", "least_change_taken_as_resolved": "26%"}, "refractive index": {"bar": "missed, with an error in a change of 4.1% among films, against a bar of 3.5% and 19% for predicting no change", "least_change_taken_as_resolved": "7%"}, "dielectric constant κ": {"bar": "missed, with an error in a change of 37% (45% among films), against a bar of 15% and 90% for predicting no change", "least_change_taken_as_resolved": "45%"}, "Tauc gap": {"bar": "missed, with an error in a change of 23%, against a bar of 9% and 39% for predicting no change", "least_change_taken_as_resolved": "26%"}, "mean bond length": {"bar": "missed, with an error in a change of 2.7% among films, against a bar of 2% and 22% for predicting no change", "least_change_taken_as_resolved": "4%"}, "mean coordination number": {"bar": "missed, with an error in a change of 13% (15% among films), against a bar of 10% and 69% for predicting no change", "least_change_taken_as_resolved": "17%"}}}, "density_g_per_cm3": {"mean": 2.952, "standard_error": 0.023, "cells": 6}, "youngs_modulus_gpa": {"mean": 202.62, "standard_error": 2.681, "cells": 6}, "refractive_index": {"mean": 1.924, "standard_error": 0.007, "cells": 4}, "static_dielectric_constant": {"mean": 8.516, "standard_error": 0.165, "cells": 4}, "tauc_gap_ev": {"mean": 4.66, "standard_error": 0.036, "cells": 4}, "mean_coordination": {"mean": 4.075, "standard_error": 0.026, "cells": 6}, "mean_bond_length_angstrom": {"mean": 1.774, "standard_error": 0.004, "cells": 6}, "formation_energy_ev_per_atom": {"mean": -1.462, "standard_error": 0.007, "cells": 6}, "reuss_lower_bound_on_youngs_modulus_gpa": 195.826, "neighbours": {"Mg": {"N": {"number": 3.5, "median_distance_angstrom": 2.146}, "O": {"number": 1.067, "median_distance_angstrom": 2.059}}, "N": {"Mg": {"number": 0.398, "median_distance_angstrom": 2.146}, "Si": {"number": 2.788, "median_distance_angstrom": 1.736}}, "O": {"Mg": {"number": 0.41, "median_distance_angstrom": 2.059}, "Si": {"number": 1.974, "median_distance_angstrom": 1.644}}, "Si": {"N": {"number": 3.315, "median_distance_angstrom": 1.736}, "O": {"number": 0.694, "median_distance_angstrom": 1.644}}}, "spectrum": {"note": "Near and below the gap it includes the defect states that so fast a quench leaves.", "photon_energy_ev": [3.7, 4.2, 4.7, 5.2, 5.7, 6.2, 6.7, 7.2, 7.7], "epsilon_2": [0.001, 0.009, 0.076, 0.167, 0.401, 0.738, 1.111, 1.714, 2.379]}, "notes_on_the_results": {"remarks": ["HSE06's highest filled and lowest empty levels at Γ, which may be a defect's, lie 4.53, 3.81, 4.18, 4.07 eV apart in the cells. It puts the six levels on each side of the gap 0.92 eV further apart, on average, than r²SCAN does.", "Tauc's line is fitted to the cells' mean r²SCAN spectrum of independent electrons, raised by that much, where α is 30,000 to 200,000 cm⁻¹. α first reaches 10,000 cm⁻¹ at 4.85 eV and 100,000 cm⁻¹ at 6.20 eV.", "The cells' own indices are 1.914, 1.916, 1.945, 1.919, and those cells' mean density is 2.925 g/cm³."]}, "run_times": ["melt and quench on the learned potential PET-MAD-S 1.6 (with VASP's single points, to correct its pressure), 6 runs (99 atoms): 6,623 to 7,190 s each on 4 vCPUs (AMD EPYC).", "r²SCAN+rVV10 relaxation in VASP, 6 runs (99 atoms): 266 to 1,643 s each on 16 vCPUs (AMD EPYC, Intel Xeon).", "r²SCAN response to a field in VASP, 4 runs (99 atoms): 494 to 796 s each on 16 vCPUs (AMD EPYC, Intel Xeon).", "r²SCAN+rVV10 force constants in VASP, 4 runs (99 atoms): 451 to 602 s each on 16 vCPUs (AMD EPYC, Intel Xeon).", "r²SCAN+rVV10 elastic constants in VASP, 6 runs (99 atoms): 634 to 1,501 s each on 16 vCPUs (AMD EPYC).", "HSE06 levels in VASP, 4 runs (99 atoms): 70 to 206 s each on 16 vCPUs (AMD EPYC, Intel Xeon).", "r²SCAN optical spectrum in VASP, 4 runs (99 atoms): 456 to 624 s each on 16 vCPUs (AMD EPYC)."]}